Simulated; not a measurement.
{"film": "amorphous In–Ga–Sn oxide (In:Ga:Sn = 1:1:1)", "defect": "one added H", "series": "Added H atoms in amorphous In–Ga–Sn oxide (In:Ga:Sn = 1:1:1), from site to site", "method": "Plane-wave PAW DFT in our DFT code, at the one k-point (¼, ¼, ¼) and at the film's own fixed lattice. r²SCAN found the structures, with the middle of a smooth cutoff at 330 eV in the searches and then at 540 eV. HSE06, DD-PBE0 and HISS are single points at those structures, at 510 eV. DD-PBE0 has 1/ε∞ = 0.269 of exact exchange, by the film's calculated ε∞, and HISS is a double range-separated hybrid. An even number of electrons was relaxed without spin, and then tested for a lower magnetic state in r²SCAN, but in the hybrids only at saddles with a narrow gap. \"HSE06, relaxed\" is no single point, but has each structure converged again in HSE06. At each charge DFT relaxed starting structures about the site, and for a full shell that stayed there a learned potential proposed more. The lowest form at the site was taken, which needn't be the lowest in the cell. Where hops were searched, it then settled, step by step, into any lower minimum that it reaches with its electrons kept, either over less than 0.2 eV or, if that minimum is no hop away, by a way no higher than its lowest hop. Values are for the settled form unless they say otherwise. H was searched throughout one sphere, of radius 3.5 Å about an O, so its forms lie at different places. At +1 it's a hydroxyl. At −1 it was searched as H⁻ on metal, and separately as a hydroxyl beside two electrons that metals trap within 4.2 Å of the H, and a level takes the lower of those in each method unless it says otherwise. That second search mostly began by drawing two metals together as the O between them made way, or by making room for a lone pair on any Sn, Sb or Ge. It had no learned potential, hops or settling, so how fast its form arises is unknown, and charge 0 wasn't started from it. A formation energy has the Fermi level at the conduction edge, counts O from ½O₂ and H from ½H₂ at rest, and has Kumagai and Oba's correction for a charge's images. A level (q/q′) is the Fermi level at which those charges tie. Levels are counted from the same method's conduction edge in the perfect cell, with its atoms at rest, so a negative one is in the gap and a positive one in the band. That edge is at Γ, from a 2×2×2 mesh. Electrons that spread over more than a quarter of the atoms are the band's, and give no value. Atoms' shares and charges, lengths and harmonic wavenumbers are r²SCAN's. A free energy adds the ideal gas and three modes for each atom that comes or goes, and no other change in the film's vibrations or edges. To see whether the glass itself had relaxed, each full shell's form was undone, with any missing O put back in the best of up to 25 holes. A form one hop away wasn't, and may include such a gain. It's the end of one of the lowest few hops, and others may end lower. A metal counts as bonded to O and to H within 2.65 and 2.45 Å for In, 2.35 and 2.2 Å for Ga and 2.6 and 2.35 Å for Sn. A bond to O is broken or made if it passes that by 0.15 Å on both sides. Coordinates are in Å from the O, the vacant site, the H or the middle of two H.", "film's_making": "The film is modelled by 6 cubic and periodic cells of 152 atoms, with no surface and no hydrogen of their own. They're fully oxidised (In at +3, Ga at +3, Sn at +4), so no cation dopes them, and they have no carriers. A learned potential cooled each from a melt, at 30 K/ps from 1,900 to 700 K, at no pressure. Its cations began mixed at random, and cells so small can't show whether they would separate. r²SCAN relaxed the cells to zero pressure, though a cube keeps a shear stress, mostly of 1 to 2 GPa, and aged them: it put a vacancy (neutral, and +2) or a proton at each O, or a hydride beside each metal atom, relaxed, undid that and relaxed again, and kept forms that were over 0.04 eV lower with no O–O or metal–metal bond. A wider search can still find lower ones. A sputtered or ALD film isn't made so, and its structure may differ.", "known_errors": "A random sample of defects was repeated, across some tens of amorphous oxides of In or Sn with various other cations. At the same structures, 34 r²SCAN levels differed in VASP by 0.03 eV, and 70 formation energies by 0.05 (root mean squares; 2 and 4% of the gap). From each method's conduction edge, 136 levels lay on average 0.53 eV higher in r²SCAN than in the RPA with G₀W₀'s edge, and 0.38 higher in HSE06 (20 and 14% of G₀W₀'s gap). DD-PBE0's and HISS's differed from the RPA's by 2 and 4% of it (root mean squares), though their gaps are 19 and 23% wider. None of those was a one-electron level, or that of a hydroxyl's own search. At 16 sites in ten oxides with other cations than In, Ga and Zn, about 50% more starts were added to r²SCAN's search for a hydroxyl at −1. Fourteen kept their energy within 0.05 eV. One came out 0.09 eV higher, and one 0.74 lower, which lowers its level by about a third of r²SCAN's gap. The following tests are of the same methods in amorphous In–Ga–Zn oxides. At 34 sites r²SCAN's search was repeated with twice the effort and another seed. Of their 60 forms, 49 kept their energy within 0.05 eV. Seven came out lower, by up to 0.4 eV (about 30% of r²SCAN's gap), and four higher, by up to 0.75. Forms in five compositions were relaxed again in cells eight times as large, in r²SCAN at the lower cutoff and with no new search. Some bare vacancies then gave their electrons to the band, and fell by 0.4 to 1.5 eV (30% of r²SCAN's gap or more), so the small cell can hold forms that a film wouldn't. They were all three neutral ones whose filled level lay within 0.3 eV of the conduction edge, three of 13 from there to 0.7, and seven of nine at +1 within 0.6, but none of 13 deeper forms. With electrons kept at the defect, 39 levels moved by 0.05 eV (root mean square; 4% of that gap), and 81 formation energies by 0.06, but 20 others, in which more than five atoms move over 0.5 Å, by 0.18 (15%). Those tests were made before the hydroxyl was searched at −1. With about twice the starts its energy stayed within 0.05 eV at 17 of 24 sites, fell at six, by up to 0.3 eV (about 25% of r²SCAN's gap), and rose at one, by 0.4. A site then also starts from the whole cell's other minima, which lowered about one in eight, by a median of 0.3 eV and up to 1.2. Others may be missed by as much. In cells eight times as large, 20 forms with two electrons trapped beside one H were relaxed again too. Five of the nine whose filled level lay over r²SCAN's conduction edge or within 0.3 eV of it gave them to the band, but none of 11 deeper ones. With their electrons kept, their levels moved by 0.05 eV (root mean square; 3% of r²SCAN's gap). With the hydroxyl, 13 r²SCAN levels differed in VASP by 0.02 eV (2% of the gap), and 11 lay on average 0.57 eV over the RPA's, HSE06's 0.36 over, DD-PBE0's 0.04 under and HISS's 0.06 over (19, 12, 1 and 2% of G₀W₀'s gap). The correction for images puts its whole charge at the H, which by a model of two point charges lowers its level by about 0.02 eV.", "lab_check": "Nothing that this method gives for defects in this film has been checked against measurements. Against six measured amorphous oxides with Sn or Mg, HSE06's gaps were on average 31% too narrow, and HISS's and DD-PBE0's 12 and 15% off (root mean squares). What follows is of the same method in oxides of In, Ga and Zn alone. We found no measured thermodynamic level or formation energy of this defect in an amorphous film, so those and their trends with composition are unchecked. r²SCAN and HSE06 make H a shallow donor in crystalline ZnO, In₂O₃ and β-Ga₂O₃, as H or muonium is observed to be, while DD-PBE0 and HISS put its (+1/−1) level 0.3 eV under β-Ga₂O₃'s conduction edge. In dense amorphous InGaZnO₄ each method makes the lowest H⁺ stabler than the lowest H⁻ up to the conduction edge, in all eight cells, and in HSE06 no neutral atom was stable at any of 58 sites, as measured carriers and muons imply. A hydroxyl beside two trapped electrons, which was searched after that check, is stabler than the cell's lowest H⁺ at the edge in one of them in DD-PBE0 and HISS, and in none in r²SCAN or HSE06. With no bar set, H⁻'s filled level there (at the 50 or so sites where it stood out from the valence band) was on average 27% shallower in HSE06 than a measured state that grows with H but may be OH's, and 3 to 6% deeper in HISS and DD-PBE0. Five of hydrogen's harmonic wavenumbers in crystalline ZnO and In₂O₃ were 5.3% from measured ones in r²SCAN (root mean square, with the stretches' anharmonicity taken out), which just misses our bar of 5%. HSE06's gap of amorphous InGaZnO₄ is 21% under measured ones, and DD-PBE0's and HISS's are 8 to 9% over.", "cell": {"atoms": "In19 Ga19 Sn19 O95", "side_Å": 12.44, "film's_density_g/cm³": 6.24}, "site": "cell 5, site 114, an O that was chosen at random, apart from its cell's others", "cell's_gap_eV": {"r²SCAN": 1.36, "HSE06": 2.4, "DD-PBE0": 3.29, "HISS": 3.39, "HSE06, relaxed": 2.48}, "calculated_static_permittivity_in_the_correction": 13.7, "charges": [{"charge": "+1", "starting_structures": "58, of which 12 went to another place or bonding", "hydrogen_is": "a hydroxyl", "hydrogen": [{"nearest_O_Å": 0.981, "next_O_Å": 1.9, "between_those_O_Å": 2.82, "nearest_O's_metals": "Sn at 2.11 Å (6 O), In at 2.21 Å (5 O)", "Bader_charge_e": 0.62}], "from_the_chosen_site_Å": 4.47, "film's_change": {"furthest_move": "Ga by 1.46 Å", "move_over_0.5_Å": "1 Ga, 3 O and 1 In", "bonds_broken": "2 In–O, 3 Ga–O and 2 Sn–O", "bonds_made": "2 Ga–O and 2 Sn–O"}, "atoms_within_3.5_Å_xyz": "H 0.00 0.00 0.00; O 0.47 -0.86 0.04; O -0.73 1.60 0.71; O -1.35 0.20 -1.90; Sn 1.67 -1.21 -1.66; Ga -2.27 0.63 1.22; In -0.90 -2.51 0.57; O -2.23 -1.17 1.60; O 1.18 0.39 -2.81; In 2.99 0.74 0.94; O 3.10 0.07 -0.92; Ga -1.42 -1.51 -2.57; O 1.87 1.26 2.47; In -0.09 1.82 2.82; O -2.09 -2.52 -1.17", "H's_wavenumbers_cm⁻¹": [3438, 1136, 670], "formation_energy_eV": {"r²SCAN": -1.33, "HSE06": -1.35, "DD-PBE0": -1.01, "HISS": -1.25, "HSE06, relaxed": -1.27}, "of_which_the_images'_correction_in_r²SCAN_eV": 0.09, "to_add_for_a_free_energy_eV": {"for its H, against 0.05 bar of H₂": {"100 °C": 0.44}}}, {"charge": "0", "searched_without": "any start from the hydroxyl beside trapped electrons, which with one electron may be a form too, and the lowest", "starting_structures": "2, of which 2 gave electrons to the conduction band", "no_form": "r²SCAN found none here, and the hybrids weren't tried."}, {"charge": "−1", "searched_as": "H⁻ on metal", "starting_structures": "45, of which 8 went to another place or bonding and 10 gave electrons to the conduction band", "hydrogen_is": "H on metal", "hydrogen": [{"nearest_O_Å": 2.536, "its_metals": "Sn at 1.81 Å (5 O)", "Bader_charge_e": -0.45}], "from_the_chosen_site_Å": 3.26, "film's_change": {"furthest_move": "Sn by 0.47 Å", "bonds_broken": "1 Sn–O"}, "atoms_within_3.5_Å_xyz": "H 0.00 0.00 0.00; Sn -1.71 -0.28 0.51; O 1.90 0.12 1.68; O -1.60 1.90 0.72; O -1.30 -2.25 -0.21; O -2.17 -0.03 -1.54; O -1.01 -0.11 2.49; In 2.49 -1.15 0.23; In 0.03 2.81 -0.08; O 0.27 -0.02 -2.81; In -1.03 -1.75 -2.27; O 2.00 2.30 -0.32; Ga -1.23 1.11 -2.63; O 1.54 -2.62 -0.90; O 1.22 -2.43 1.72; Sn 0.74 -1.04 3.12", "H's_wavenumbers_cm⁻¹": [1507, 836, 728], "highest_filled_Kohn–Sham_level_with_over_8%_on_H,_where_near_or_over_the_valence_edge_eV": {"r²SCAN": -1.03, "HSE06": -1.88, "DD-PBE0": -2.73, "HISS": -2.71, "HSE06, relaxed": -1.93}, "formation_energy_eV": {"r²SCAN": 1.58, "HSE06": 1.44, "DD-PBE0": 1.05, "HISS": 1.05, "HSE06, relaxed": 1.36}, "of_which_the_images'_correction_in_r²SCAN_eV": 0.11, "a_lower_form_one_hop_away": {"hop": "from H on metal to a hydroxyl", "barrier_in_r²SCAN_eV": 0.96, "formation_energy_eV": {"r²SCAN": 1.47, "HSE06": 1.29, "DD-PBE0": 0.94, "HISS": 1.1, "HSE06, relaxed": 1.21}}, "to_add_for_a_free_energy_eV": {"for its H, against 0.05 bar of H₂": {"100 °C": 0.31, "250 °C": 0.43}}}, {"charge": "−1", "searched_as": "a hydroxyl beside two trapped electrons", "starting_structures": "121, of which 6 went to another place or bonding, 67 gave electrons to the conduction band and 3 trapped their charge elsewhere in the film", "hydrogen_is": "a hydroxyl", "hydrogen": [{"nearest_O_Å": 0.985, "next_O_Å": 1.73, "between_those_O_Å": 2.69, "nearest_O's_metals": "Sn at 2.20 Å (6 O), In at 2.41 Å (6 O), In at 2.56 Å (5 O)", "Bader_charge_e": 0.59}], "trapped_electrons": {"of_the_highest_filled_level": "In with 4 O has 21% (and gains 0.57 e), In with 5 O has 21% (and gains 0.51 e)", "closest_of_those_metals": "In–In at 2.82 Å, against 3.49 in the perfect film"}, "from_the_chosen_site_Å": 2.99, "film's_change": {"furthest_move": "O by 2.29 Å", "move_over_0.5_Å": "1 O and 1 Sn", "bonds_broken": "3 In–O, 1 Ga–O and 2 Sn–O", "bonds_made": "1 In–O and 2 Sn–O"}, "atoms_within_3.5_Å_xyz": "H 0.00 0.00 0.00; O -0.09 0.21 0.96; O -0.27 -0.13 -1.70; Ga -1.75 1.06 -1.53; O -2.63 -0.09 -0.39; Sn -2.13 -0.30 1.61; In -1.59 -1.88 -1.15; In 2.06 -1.03 1.59; In -0.25 2.61 1.02; O 1.16 -2.61 0.36; O -1.70 -2.23 0.96; O -1.01 2.63 -0.99; O 1.79 2.49 0.79; In 2.66 1.67 -0.78; O -1.99 1.84 1.86; O 1.99 -1.65 -2.18; Sn 1.02 -0.28 -3.27; O 3.47 -0.27 -0.09", "H's_wavenumbers_cm⁻¹": [3296, 1092, 923], "trapped_electrons'_Kohn–Sham_level_eV": {"r²SCAN": -0.37, "HSE06": -0.94, "DD-PBE0": -1.74, "HISS": -1.48, "HSE06, relaxed": -1.11}, "formation_energy_eV": {"r²SCAN": 0.6, "HSE06": 0.44, "DD-PBE0": 0.08, "HISS": 0.28, "HSE06, relaxed": 0.36}, "of_which_the_images'_correction_in_r²SCAN_eV": 0.07, "to_add_for_a_free_energy_eV": {"for its H, against 0.05 bar of H₂": {"100 °C": 0.45}}, "relaxed_at_+1,_in_r²SCAN_at_the_lower_cutoff": {"over_the_form_given_at_+1_eV": 0.97, "film's_furthest_atom_from_its_first_place_Å": 2.36}}], "level_(+1/−1)_from_the_conduction_edge_eV": {"r²SCAN": 0.97, "HSE06": 0.9, "DD-PBE0": 0.55, "HISS": 0.76, "HSE06, relaxed": 0.82}, "that_level_with_each_form_at_−1_eV": {"searched as H⁻ on metal": {"r²SCAN": 1.45, "HSE06": 1.4, "DD-PBE0": 1.03, "HISS": 1.15, "HSE06, relaxed": 1.32}, "searched as a hydroxyl beside two trapped electrons": {"r²SCAN": 0.97, "HSE06": 0.9, "DD-PBE0": 0.55, "HISS": 0.76, "HSE06, relaxed": 0.82}}, "that_level_with_the_lower_forms_one_hop_away_eV": {"r²SCAN": 0.97, "HSE06": 0.9, "DD-PBE0": 0.55, "HISS": 0.76, "HSE06, relaxed": 0.82}, "stable_charge_at_the_conduction_edge,_before_any_hop": {"r²SCAN": "+1", "HSE06": "+1", "DD-PBE0": "+1", "HISS": "+1", "HSE06, relaxed": "+1"}, "those_methods_agree_on_it": true, "repeats": [{"method": "Exact exchange with RPA correlation in our DFT code, on r²SCAN's orbitals, with a screening cutoff of 200 eV and at the same k-point and structures. The program warns of so coarse a mesh, but in one InGaZnO₄ cell a 2×2×2 one moved a level and two barriers by under 0.01 eV (about 1% of a barrier). The gap and the edge are G₀W₀'s, on r²SCAN, with a 2×2×2 mesh and a screening cutoff of 100 eV, and the images' correction is r²SCAN's.", "cell's_gap_eV": 2.74, "level_(+1/−1)_with_the_first_form_at_−1,_from_the_conduction_edge_eV": 0.92}], "notes": ["At charge +1, it settled outside the places or the bonding that were searched, and the values are for where it went.", "At charge +1, the film doesn't go back once the defect is undone, but in r²SCAN stays 0.21 eV over where it began.", "In the second form at −1, the film doesn't go back once the defect is undone, but in r²SCAN stays 1.23 eV over where it began."], "note_on_the_runs": "A run of rough relaxations has up to four, with the time of all and the steps of the longest.", "run_times": ["rough r²SCAN relaxations of a search, in our DFT code, 67 runs (152 to 153 atoms): 83 to 2,050 s each on 4 vCPUs (AMD EPYC, AMD EPYC 9755, Intel Xeon).", "relaxations with a learned potential, and not DFT, 2 runs (153 atoms): 6 s each on one shared H100.", "r²SCAN relaxation and single point, in our DFT code, 6 runs (152 to 153 atoms): 149 to 432 s each on 8 vCPUs (AMD EPYC, Intel Xeon).", "single points in HSE06, DD-PBE0, HISS, with the search for lower states, in our DFT code, 4 runs (152 to 153 atoms): 37 to 49 s each on one H100.", "HSE06 relaxation and single point, in our DFT code, 4 runs (152 to 153 atoms): 20 to 32 s each on one H100.", "r²SCAN force constants by finite differences, in our DFT code, 3 runs (153 atoms): 327 to 584 s each on 8 vCPUs (AMD EPYC, Intel Xeon).", "the molecule H₂ in each method, in our DFT code (2 atoms): 237 s on 8 vCPUs (Intel Xeon).", "single point with r²SCAN, then GW, in our DFT code (152 atoms): 45 s on one H100.", "single point with r²SCAN, then the RPA, in our DFT code, 2 runs (153 atoms): 71 to 72 s each on one H100.", "single points in r²SCAN, HSE06, DD-PBE0, HISS, with the search for lower states, in our DFT code (152 atoms): 100 s on one H100.", "single points in HSE06, with the search for lower states, in our DFT code (152 atoms): 43 s on one H100."]}